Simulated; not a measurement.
{"formula": "MnCoP", "space_group": "Pnma", "property": "orbital make-up of the electronic states", "method": {"name": "r²SCAN, with Löwdin's projections of the states", "program": "our DFT code", "known_error": "In our tests on 61 crystals, our DFT code and VASP agreed within 0.05 eV on a centre and 1 point on a share nine times in ten, but another choice of orbitals often changes a share by 10 to 60% of itself, and typically moves a centre by 0.1 eV, or by 0.3 for an early metal's d and 0.7 for a metal's p."}, "notes": ["Our DFT code projects the states on free atoms' orbitals, made orthogonal by Löwdin's method, and our own script averages over energy, so counts and shares are approximate.", "A shell's centre is the mean energy of the middle 80% of its filled states, over all its element's atoms, and its marks are the means around their 10% and 90% points. Its count includes its share of the bonds, so a formally empty shell has one too.", "Energies are from the Fermi level, and states are counted down to −12 eV, or −17 for P 3p. A shell may have gaps between its marks, so its centre is a mean and needn't be a level. Weight in a distant band can pull a mark far out, and the centre too.", "Densities of states are of both spins, and are converged to about 5%, except beside narrow peaks and in dips. Those at the Fermi level are averaged over about 0.1 eV, so beside a steep edge they take in its tail.", "The rest of the states lies in shells that aren't named, such as most elements' outer s, or in no orbital, as between the atoms. Most metals' empty p shells aren't projected on, so their neighbours' counts and shares take in part of that weight.", "The remaining notes are on the crystal's structure and ground state.", "r²SCAN can give a metal moments that are too large, or that the real one lacks, and can choose the wrong order.", "r²SCAN's large moments on Mn made several metals' volumes over 5% too large in our tests."], "structure": {"cell": {"a": 5.926, "b": 3.45, "c": 6.631}, "sites": [["Mn", "4c", 0.0263, 0.25, 0.1683], ["Co", "4c", 0.1412, 0.25, 0.5659], ["P", "4c", 0.2689, 0.25, 0.8748]], "relaxed_in": "r²SCAN", "starting_structure": "a measured one from the Crystallography Open Database"}, "values": {"filled_shells": {"Mn 3d": {"electrons_per_atom": 5.7, "centre_eV": -2.8, "lower_mark_eV": -5.3, "upper_mark_eV": -0.9}, "Co 3d": {"electrons_per_atom": 8.0, "centre_eV": -2.34, "lower_mark_eV": -5.0, "upper_mark_eV": -0.9}, "P 3p": {"electrons_per_atom": 3.8, "centre_eV": -5.71, "lower_mark_eV": -7.7, "upper_mark_eV": -2.7}}, "states_at_the_fermi_level_per_eV_per_atom": 0.29, "mean_states_per_eV_per_atom_in_ranges_from_the_fermi_level": {"−1.5 to 0 eV": 0.87, "−0.3 to 0 eV": 0.33, "0 to 0.3 eV": 0.2, "0 to 1.5 eV": 0.57}, "shares_at_the_fermi_level_percent": {"Co 3d": 45, "Mn 3d": 40, "P 3p": 8, "the rest": 6}, "states_at_the_fermi_level_per_eV_per_atom_of_its_element": {"Mn 3d": 0.35, "Co 3d": 0.39, "P 3p": 0.072}}, "ground_state": {"method": "r²SCAN", "program": "our DFT code", "energy_above_hull_meV_per_atom": 0, "magnetic_order": "ferromagnetic"}, "notes_on_the_results": {"notes": ["Within 1.5 eV of the Fermi level the density of states, per eV and atom and averaged over about 0.1 eV, is highest (1.65) at −1.45 eV. Within 1.5 eV of the Fermi level it is lowest (0.18) at +0.20 eV."]}, "run_times": {"this_property": ["Our DFT code, r²SCAN single point with density of states (12 atoms, 360 k-points, 2,090-point k-mesh for the density of states, spin-polarised): 92 s on 16 vCPUs (Intel Xeon)."]}}